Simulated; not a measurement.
{"formula": "Fr2LuAgF6", "space_group": "Fm-3m", "property": "spin–orbit splittings at the band edges", "method": {"name": "r²SCAN with spin–orbit coupling", "program": "dft", "known_error": "In our tests on 11 semiconductors with no atom heavier than tellurium, r²SCAN's split-off energies were typically 5% under the measured ones (in Carrier and Wei, arXiv:cond-mat/0403409), while its gaps are usually too narrow, and its spin splittings have had only one test against measurement (Sakano et al., arXiv:1205.3005)."}, "notes": ["The bands, and so the gap, were made self-consistent with spin–orbit coupling, with no atom moved.", "The crystal has an inversion, which with time reversal keeps every level twofold, so no band's spins are split.", "r²SCAN puts lutetium's filled 4f level too high, so it may form the valence top here or mix into it, where a real crystal's doesn't.", "The remaining notes are on the crystal's structure and ground state.", "Nearly all the compounds of Fr from which the hull is built are copies of like elements' compounds, so a missing competing phase is likelier than usual.", "r²SCAN puts Cu's and Ag's filled d levels too high, so such a compound's gap is typically 1 to 2 eV too narrow, and can close."], "structure": {"cell": {"a": 9.231}, "sites": [["Fr", "8c", 0.25, 0.25, 0.25], ["Ag", "4a", 0, 0, 0], ["Lu", "4b", 0.5, 0.5, 0.5], ["F", "24e", 0.2688, 0, 0]], "relaxed_in": "r²SCAN", "starting_structure": "a guess, made by putting other elements into another crystal's structure, with its cell estimated from like compounds, by learned potentials and a fit to DFT's volumes"}, "values": {"r²SCAN_gap_without_the_coupling_eV": 3.7, "r²SCAN_gap_with_the_coupling_eV": 3.63, "valence_top_at": "L", "conduction_bottom_at": "Γ", "valence_spin_splitting_meV": 0, "valence_spin_splitting_coefficient_α_eV_Å": 0, "conduction_spin_splitting_meV": 0, "conduction_spin_splitting_coefficient_α_eV_Å": 0}, "ground_state": {"method": "r²SCAN", "program": "dft", "energy_above_hull_meV_per_atom": 0, "magnetic_order": "none"}, "notes_on_the_results": {"notes": ["Without the coupling, neither edge is a threefold level that lies clear of the other bands, so no split-off energy is given."]}, "run_times": {"this_property": ["r²SCAN+SOC single point with band energies (10 atoms, 4×4×4 k-mesh, with a search for the band edges over many further k-points): 54 s on 16 vCPUs (Intel Xeon)."]}}